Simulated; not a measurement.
{"formula": "Mg2ScTaO6", "space_group": "R3", "property": "infrared spectrum", "method": {"name": "r²SCAN, from the harmonic vibrations at Γ and the Born charges", "program": "dft", "known_error": "In our tests of r²SCAN on 200 measured infrared and Raman lines of 41 crystals, half of the frequencies were within 1.6% and nine in ten within 7%, soft ones worst, but no intensity was compared with a measurement."}, "notes": ["By symmetry, the optical modes are 9A + 9E, seen in both Raman and infrared spectra.", "Only a few kinds of bond are examined in naming a mode's motion, so it may also stretch others.", "The lines are at their harmonic, transverse frequencies. Stability away from Γ wasn't calculated. Intensities are areas, averaged over directions and for a mole of the formula as it's written. A relative one has the largest as 100. Brackets give the direction of the field that is absorbed. Only the main shares of the kinetic energy are given.", "The values leave out spin–orbit coupling.", "The remaining notes are on the crystal's structure and ground state.", "In a wide-gap oxide of Ti, V, Nb, Ta, Mo or W, the gap in r²SCAN is typically 0 to 15% below the measured edge of absorption, by our tests.", "With spin–orbit coupling a gap in r²SCAN is usually too narrow, so it needn't be nearer the real one than the gap without."], "structure": {"cell": {"a": 5.201, "c": 14.052}, "sites": [["Mg", "3a", 0, 0, 0], ["Mg", "3a", 0, 0, 0.499], ["Sc", "3a", 0, 0, 0.7123], ["Ta", "3a", 0, 0, 0.2074], ["O", "9b", 0.0327, 0.3444, 0.2715], ["O", "9b", 0.0408, 0.6709, 0.7756]], "relaxed_in": "r²SCAN", "starting_structure": "a calculated one from the Alexandria database"}, "values": {"infrared_active_lines": 18, "strongest_line_cm-1": 410, "its_intensity_km_per_mol": 1703, "total_intensity_km_per_mol": 10572, "highest_polar_longitudinal_frequency_cm-1": 799, "lines": [{"frequency_cm-1": 197, "symmetry": "A (∥ c)", "relative_intensity": 2, "raman_active": true, "kinetic_energy": "Mg 47%, Ta 30%"}, {"frequency_cm-1": 222, "symmetry": "E (⊥ c)", "relative_intensity": 35, "raman_active": true, "kinetic_energy": "Ta 39%, O 23%, Sc 22%"}, {"frequency_cm-1": 259, "symmetry": "E (⊥ c)", "relative_intensity": 60, "raman_active": true, "kinetic_energy": "O 68%, Mg 20%", "motion": "stretches Mg–O"}, {"frequency_cm-1": 262, "symmetry": "A (∥ c)", "relative_intensity": 72, "raman_active": true, "kinetic_energy": "O 47%, Sc 42%"}, {"frequency_cm-1": 290, "symmetry": "E (⊥ c)", "relative_intensity": 5, "raman_active": true, "kinetic_energy": "O 91%"}, {"frequency_cm-1": 309, "symmetry": "A (∥ c)", "relative_intensity": 40, "raman_active": true, "kinetic_energy": "Mg 72%, O 25%", "motion": "stretches Mg–O"}, {"frequency_cm-1": 320, "symmetry": "E (⊥ c)", "relative_intensity": 31, "raman_active": true, "kinetic_energy": "Mg 43%, Sc 30%, O 25%"}, {"frequency_cm-1": 359, "symmetry": "A (∥ c)", "relative_intensity": 0, "raman_active": true, "kinetic_energy": "Mg 42%, O 39%", "motion": "stretches Mg–O"}, {"frequency_cm-1": 372, "symmetry": "E (⊥ c)", "relative_intensity": 58, "raman_active": true, "kinetic_energy": "Mg 46%, O 32%, Sc 18%"}, {"frequency_cm-1": 404, "symmetry": "A (∥ c)", "relative_intensity": 0, "raman_active": true, "kinetic_energy": "O 79%"}, {"frequency_cm-1": 410, "symmetry": "E (⊥ c)", "relative_intensity": 100, "raman_active": true, "kinetic_energy": "O 50%, Mg 49%", "motion": "stretches Mg–O"}, {"frequency_cm-1": 439, "symmetry": "A (∥ c)", "relative_intensity": 13, "raman_active": true, "kinetic_energy": "O 84%", "motion": "stretches Mg–O"}, {"frequency_cm-1": 467, "symmetry": "E (⊥ c)", "relative_intensity": 64, "raman_active": true, "kinetic_energy": "O 94%"}, {"frequency_cm-1": 525, "symmetry": "A (∥ c)", "relative_intensity": 29, "raman_active": true, "kinetic_energy": "O 93%", "motion": "stretches Mg–O"}, {"frequency_cm-1": 558, "symmetry": "A (∥ c)", "relative_intensity": 38, "raman_active": true, "kinetic_energy": "O 99%", "motion": "stretches Ta–O and Mg–O"}, {"frequency_cm-1": 563, "symmetry": "E (⊥ c)", "relative_intensity": 32, "raman_active": true, "kinetic_energy": "O 96%"}, {"frequency_cm-1": 614, "symmetry": "E (⊥ c)", "relative_intensity": 38, "raman_active": true, "kinetic_energy": "O 96%", "motion": "stretches Ta–O"}, {"frequency_cm-1": 790, "symmetry": "A (∥ c)", "relative_intensity": 0, "raman_active": true, "kinetic_energy": "O 100%", "motion": "stretches Ta–O"}]}, "ground_state": {"method": "r²SCAN", "program": "dft", "energy_above_hull_meV_per_atom": 15, "magnetic_order": "none"}, "notes_on_the_results": {"notes": ["The Born charges, as means over directions and each element's atoms, are 2.08 for Mg, 4.19 for Sc, 6.23 for Ta and −2.43 for O. A line's dipole needn't follow from the mean Born charges, since their principal values run from −4.00 to −1.53 for O."]}, "run_times": {"this_property": ["r²SCAN DFPT Γ-point phonons, permittivity and Born charges with their ground state (10 atoms, 98 k-points, further k-points of its own for the field's response): 17 s on 16 vCPUs (AMD EPYC)."]}}